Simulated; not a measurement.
{"material": "amorphous Ta₀.₉Si₀.₁O₁.₇₈N₀.₄₅ on GaN", "family": "amorphous insulators on GaN and silicon carbide", "design": {"channel": "GaN", "host": "Ta", "guest": "Si", "share": 0.1, "nitrogen": 0.2}, "what": "one cell of amorphous Ta₀.₉Si₀.₁O₁.₇₈N₀.₄₅", "formula": "Ta28N14O55Si3", "method": "Quenched from the melt with the learned potential PET-MAD, which also gave the vibrations, and relaxed with its cell in r²SCAN (our DFT code). The gap with vibrations is from one snapshot, so its difference from the gap at rest is noisy. A gap is at Γ. It passes over one filled level for every 20 anions, and up to as many empty ones that are spread over fewer than ten atoms. The optical permittivity is from r²SCAN in VASP.", "check_against_measurements": {"summary": "Barriers for holes were compared with 18 photoemission values from three groups, mostly of simple oxides on GaN. A change of insulator within one group's values was 0.63 eV off, against 1.03 eV for predicting no change, but among the metal oxides alone it was hardly better than predicting no change. Barriers for electrons failed the same check (1.6 eV off, no better than no change), and oxynitrides, the interface's own dipole and the other properties are unchecked.", "properties": {"barrier for holes": {"bar": "missed, with an error in a change of 0.63 eV, where 0.5 was allowed and predicting no change gives 1.03", "least_change_taken_as_resolved": "0.65 eV"}}, "failed": {"barrier for electrons": "an error in a change of 1.63 eV, against a bar of 0.50 and 1.60 for predicting no change"}}, "known_limit": "Against 12 measured cases on GaN and SiC, ten of this method's conduction edges were within about 0.8 eV, as often high as low. MgO's was about 3 eV too low, and that of an oxide of Al and Ti 1.5 eV too high. So a change in the barrier for electrons between insulators was no better than predicting none.", "caveats": ["By our own rule, a cell is partly crystallised if its cations' strongest Bragg peak is over half a perfect crystal's. Glassy ones have 0.15 to 0.4 of it, and some lie between.", "The hybrid's gaps of these glasses can miss those of real films by about 2 eV either way. Silica's is 9.9 eV against a measured 8.9 (Afanas'ev and Stesmans, 2000), and MgO's barriers on GaN are 2.3 eV for holes and 0.1 for electrons, against a measured 1.2 and 2.8 (Supardan and colleagues, 2019)."], "quench_ps": 14.1, "partly_crystallised": false, "density_g_cm3": 6.849, "optical_permittivity_zz": 4.287, "gap_ev": {"r2scan": 3.134, "hse06": 3.998, "dielectric_dependent_pbe0": 4.619, "dielectric_dependent_pbe0_with_vibrations": 4.259}, "cations": {"Si": {"anions_around": 4.0, "median_bond_angstrom": 1.62}, "Ta": {"anions_around": 5.5, "median_bond_angstrom": 1.983}}, "largest_force_left_ev_angstrom": 0.05, "structure_from_learned_potential": {"lattice_angstrom": [[11.463, 0.0, 0.0], [0.0, 11.463, 0.0], [0.0, 0.0, 11.463]], "sites_fractional": [["Si", 0.289, 0.3678, 0.9272], ["O", 0.7213, 0.8056, 0.9815], ["N", 0.334, 0.3781, 0.7816], ["O", 0.6232, 0.7724, 0.232], ["Ta", 0.3992, 0.0878, 0.3125], ["Ta", 0.4701, 0.7087, 0.2227], ["Ta", 0.5267, 0.4207, 0.1086], ["Ta", 0.6938, 0.9519, 0.6371], ["O", 0.6647, 0.4093, 0.2206], ["N", 0.5222, 0.9365, 0.6706], ["O", 0.6592, 0.2746, 0.769], ["Ta", 0.826, 0.6916, 0.0051], ["N", 0.9559, 0.439, 0.5606], ["O", 0.891, 0.9575, 0.9885], ["N", 0.9296, 0.7003, 0.4403], ["Ta", 0.1069, 0.4672, 0.1395], ["Ta", 0.0466, 0.907, 0.9543], ["N", 0.0732, 0.8537, 0.5918], ["Ta", 0.2001, 0.8769, 0.1999], ["O", 0.0812, 0.4978, 0.3019], ["O", 0.9752, 0.1848, 0.9093], ["O", 0.4493, 0.3363, 0.2323], ["O", 0.6151, 0.5221, 0.45], ["O", 0.4926, 0.3669, 0.5639], ["O", 0.3655, 0.1178, 0.1458], ["Ta", 0.697, 0.431, 0.8501], ["O", 0.2255, 0.3278, 0.5663], ["O", 0.9526, 0.6566, 0.6909], ["Ta", 0.7194, 0.4291, 0.3664], ["Ta", 0.0006, 0.5397, 0.4418], ["Si", 0.3219, 0.3438, 0.2893], ["O", 0.4048, 0.3817, 0.0041], ["O", 0.5709, 0.9706, 0.9162], ["O", 0.1695, 0.9921, 0.0471], ["Ta", 0.0352, 0.3409, 0.9106], ["Ta", 0.7216, 0.9849, 0.9901], ["O", 0.9888, 0.3765, 0.0745], ["Ta", 0.4968, 0.3206, 0.7168], ["O", 0.0914, 0.6232, 0.0925], ["N", 0.1219, 0.7911, 0.3315], ["Ta", 0.1146, 0.6273, 0.9166], ["N", 0.3294, 0.8104, 0.5175], ["O", 0.7482, 0.0258, 0.7766], ["O", 0.7554, 0.7952, 0.6568], ["O", 0.4375, 0.1586, 0.9257], ["Ta", 0.4611, 0.0288, 0.8098], ["Ta", 0.4457, 0.517, 0.4769], ["O", 0.641, 0.3765, 0.9959], ["O", 0.5299, 0.1803, 0.3745], ["N", 0.4891, 0.9472, 0.3283], ["O", 0.317, 0.9865, 0.8692], ["O", 0.8779, 0.9541, 0.5811], ["Ta", 0.663, 0.9214, 0.3055], ["O", 0.7603, 0.5138, 0.7077], ["O", 0.8381, 0.8787, 0.3049], ["Ta", 0.451, 0.9191, 0.5089], ["Ta", 0.9517, 0.7752, 0.27], ["O", 0.5478, 0.4656, 0.7912], ["O", 0.0832, 0.0972, 0.4862], ["O", 0.7282, 0.2842, 0.4385], ["O", 0.0871, 0.3852, 0.7521], ["N", 0.1835, 0.4663, 0.9689], ["O", 0.188, 0.5934, 0.7711], ["O", 0.0431, 0.9652, 0.8037], ["O", 0.2322, 0.3699, 0.1865], ["O", 0.6664, 0.1026, 0.5595], ["Ta", 0.8308, 0.1841, 0.8208], ["O", 0.6392, 0.8845, 0.4741], ["Ta", 0.1749, 0.7637, 0.4927], ["Si", 0.6588, 0.16, 0.4314], ["O", 0.1656, 0.7854, 0.9298], ["Ta", 0.2952, 0.1111, 0.9942], ["N", 0.3348, 0.7905, 0.1691], ["Ta", 0.9201, 0.4904, 0.7134], ["O", 0.7516, 0.5659, 0.9426], ["N", 0.4952, 0.5787, 0.1274], ["O", 0.3317, 0.4466, 0.3859], ["Ta", 0.9104, 0.7798, 0.5902], ["O", 0.4493, 0.1637, 0.706], ["O", 0.2468, 0.999, 0.2904], ["Ta", 0.2318, 0.4566, 0.6777], ["O", 0.9281, 0.1452, 0.6884], ["O", 0.3614, 0.554, 0.6072], ["O", 0.9605, 0.7451, 0.927], ["N", 0.2036, 0.2439, 0.947], ["O", 0.4413, 0.6507, 0.3764], ["O", 0.7235, 0.0735, 0.3429], ["N", 0.8646, 0.3544, 0.8283], ["Ta", 0.2265, 0.1635, 0.5292], ["O", 0.1857, 0.1034, 0.6756], ["O", 0.0312, 0.8516, 0.1382], ["Ta", 0.0328, 0.0256, 0.6387], ["O", 0.7514, 0.1456, 0.9642], ["O", 0.8663, 0.6744, 0.1653], ["N", 0.358, 0.0591, 0.4915], ["O", 0.2837, 0.2266, 0.358], ["O", 0.1473, 0.5979, 0.5203], ["O", 0.9807, 0.5283, 0.8841], ["O", 0.8616, 0.4947, 0.3438], ["O", 0.6753, 0.9832, 0.1422]]}, "structure_after_r2scan": {"lattice_angstrom": [[11.12, 0.277, 0.045], [0.277, 12.033, -0.081], [0.045, -0.081, 11.291]], "sites_fractional": [["Si", 0.2854, 0.3768, 0.9443], ["O", 0.7358, 0.818, 0.9413], ["N", 0.327, 0.3744, 0.7966], ["O", 0.6154, 0.7604, 0.2511], ["Ta", 0.4046, 0.0848, 0.3101], ["Ta", 0.4686, 0.6946, 0.2283], ["Ta", 0.5321, 0.4259, 0.1218], ["Ta", 0.6975, 0.9561, 0.6366], ["O", 0.6765, 0.417, 0.2337], ["N", 0.523, 0.938, 0.6671], ["O", 0.6603, 0.2726, 0.7742], ["Ta", 0.8269, 0.6892, 0.9627], ["N", 0.0465, 0.4538, 0.5899], ["O", 0.8964, 0.9637, 0.9864], ["N", 0.9278, 0.7195, 0.4276], ["Ta", 0.0978, 0.4876, 0.14], ["Ta", 0.0536, 0.9078, 0.9501], ["N", 0.0784, 0.8557, 0.5907], ["Ta", 0.2083, 0.885, 0.1916], ["O", 0.0362, 0.571, 0.2899], ["O", 0.9649, 0.1733, 0.9289], ["O", 0.4403, 0.3733, 0.2652], ["O", 0.6044, 0.4971, 0.467], ["O", 0.4764, 0.3518, 0.5634], ["O", 0.3683, 0.1227, 0.1439], ["Ta", 0.6964, 0.4383, 0.8445], ["O", 0.2332, 0.2978, 0.5933], ["O", 0.9463, 0.639, 0.6411], ["Ta", 0.7234, 0.4132, 0.3877], ["Ta", 0.0014, 0.5691, 0.4682], ["Si", 0.3064, 0.3482, 0.311], ["O", 0.4029, 0.3737, 0.0275], ["O", 0.5611, 0.9748, 0.9165], ["O", 0.1735, 0.9943, 0.0456], ["Ta", 0.0226, 0.3119, 0.9364], ["Ta", 0.7204, 0.98, 0.9826], ["O", 0.9813, 0.3921, 0.0833], ["Ta", 0.4837, 0.3161, 0.7202], ["O", 0.0793, 0.6437, 0.096], ["N", 0.1288, 0.7985, 0.3181], ["Ta", 0.1187, 0.6429, 0.9175], ["N", 0.3493, 0.8105, 0.4968], ["O", 0.7401, 0.0342, 0.7776], ["O", 0.7682, 0.8094, 0.671], ["O", 0.431, 0.1627, 0.9224], ["Ta", 0.4573, 0.0331, 0.8023], ["Ta", 0.4269, 0.4993, 0.4815], ["O", 0.6458, 0.3907, 0.9966], ["O", 0.5384, 0.1763, 0.355], ["N", 0.4998, 0.9526, 0.3239], ["O", 0.308, 0.003, 0.8639], ["O", 0.8768, 0.9575, 0.5708], ["Ta", 0.6847, 0.9049, 0.2982], ["O", 0.7828, 0.4844, 0.69], ["O", 0.8456, 0.8456, 0.2693], ["Ta", 0.4639, 0.9191, 0.4982], ["Ta", 0.9777, 0.7413, 0.2403], ["O", 0.5477, 0.4584, 0.7728], ["O", 0.0739, 0.0969, 0.4857], ["O", 0.7363, 0.2635, 0.4292], ["O", 0.0841, 0.3804, 0.7926], ["N", 0.1924, 0.4911, 0.991], ["O", 0.1642, 0.58, 0.7683], ["O", 0.0493, 0.9656, 0.7996], ["O", 0.2028, 0.3883, 0.2191], ["O", 0.6622, 0.0948, 0.5497], ["Ta", 0.8108, 0.1879, 0.8265], ["O", 0.6539, 0.8801, 0.4717], ["Ta", 0.1869, 0.7765, 0.4774], ["Si", 0.6669, 0.1461, 0.4184], ["O", 0.1869, 0.781, 0.9275], ["Ta", 0.2923, 0.119, 0.9962], ["N", 0.3461, 0.7918, 0.1669], ["Ta", 0.9436, 0.4856, 0.7303], ["O", 0.7203, 0.5833, 0.9086], ["N", 0.5011, 0.5764, 0.1189], ["O", 0.2886, 0.4334, 0.4229], ["Ta", 0.9167, 0.7901, 0.5803], ["O", 0.458, 0.1625, 0.7025], ["O", 0.249, 0.002, 0.2853], ["Ta", 0.2136, 0.4409, 0.6745], ["O", 0.9214, 0.1404, 0.6997], ["O", 0.3455, 0.538, 0.6187], ["O", 0.9743, 0.7624, 0.9079], ["N", 0.1984, 0.2594, 0.9708], ["O", 0.421, 0.6171, 0.3688], ["O", 0.7373, 0.0521, 0.3375], ["N", 0.8658, 0.3517, 0.8446], ["Ta", 0.2247, 0.1532, 0.5273], ["O", 0.188, 0.0863, 0.6717], ["O", 0.0414, 0.8486, 0.1262], ["Ta", 0.0298, 0.0246, 0.636], ["O", 0.7389, 0.1394, 0.9693], ["O", 0.8547, 0.6752, 0.1215], ["N", 0.3641, 0.0567, 0.4872], ["O", 0.2806, 0.2255, 0.3591], ["O", 0.1629, 0.6232, 0.4887], ["O", 0.9564, 0.5701, 0.8836], ["O", 0.8682, 0.4774, 0.4139], ["O", 0.6709, 0.9632, 0.1354]]}, "run_times": ["r²SCAN and HSE06 on the channel's crystal in our DFT code (4 atoms): 11 s on 16 vCPUs (Intel Xeon).", "melt, quench and vibrations of the glass with PET-MAD, 6 runs (100 atoms): 990 to 1,736 s each on 4 vCPUs (AMD EPYC, Intel Xeon).", "r²SCAN relaxation of the glass in our DFT code, 6 runs (100 atoms): 246 to 789 s each on 16 vCPUs (Intel Xeon).", "levels of the glass in our DFT code, once with HSE06 and twice with dielectric-dependent PBE0, 6 runs (100 atoms): 361 to 984 s each on 16 vCPUs (Intel Xeon).", "melt and quench of the insulator on the channel with PET-MAD, 10 runs (283 atoms): 893 to 1,478 s each on 16 vCPUs (AMD EPYC, Intel Xeon).", "r²SCAN relaxation of the stack in our DFT code, 10 runs (373 atoms): 427 to 1,465 s each on 16 vCPUs (Intel Xeon)."]}